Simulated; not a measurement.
{"formula": "CsPbIBr2", "space_group": "P4/mbm", "property": "electric field gradients and quadrupole couplings", "method": {"name": "r²SCAN+rVV10", "program": "dft", "known_error": "In our tests on 74 crystals, 83 quadrupole couplings of various elements lay typically 10% from the measured ones, and within 25% four times in five, though small ones can be far off."}, "notes": ["The gradients are for atoms at rest. Vzz is the tensor's principal value of largest size. A coupling is the size of eQVzz/h, for the isotope's tabulated quadrupole moment Q (Stone, IAEA, INDC(NDS)-0833, 2021).", "Spin–orbit coupling is left out, which can move the gradients at and beside Pb and I. In our tests it moved some heavy elements' by next to nothing, and Bi's in Bi₂Se₃ by over half.", "We haven't compared a gradient at Pb with measurement, so the known error doesn't cover it.", "The remaining notes are on the crystal's structure and ground state.", "Without spin–orbit coupling, the gap in r²SCAN+rVV10 of a compound of Pb, Bi or Po can be far wider than the real one, as it is in PbTe and Bi₂Te₃.", "With spin–orbit coupling a gap in r²SCAN+rVV10 is usually too narrow, so it needn't be nearer the real one than the gap without."], "structure": {"cell": {"a": 8.078, "c": 6.367}, "sites": [["Cs", "2c", 0, 0.5, 0.5], ["Pb", "2a", 0, 0, 0], ["I", "2b", 0, 0, 0.5], ["Br", "4g", 0.175, 0.675, 0]], "relaxed_in": "r²SCAN+rVV10", "starting_structure": "a calculated one, made by putting other elements into a structure from the Materials Project or the Crystallography Open Database and relaxing it with the learned potential PET-OMat"}, "values": {"sites": {"Cs": {"Vzz_1e21_V_per_m2": 4.22, "asymmetry": 0.59, "isotope": "133Cs", "quadrupole_coupling_size_MHz": 0.35, "highest_NQR_line_MHz": 0.072}, "Pb": {"Vzz_1e21_V_per_m2": -0.31, "asymmetry": 0.0}, "I": {"Vzz_1e21_V_per_m2": 29.2, "asymmetry": 0.0, "isotope": "127I", "quadrupole_coupling_size_MHz": 486, "highest_NQR_line_MHz": 146}, "Br": {"Vzz_1e21_V_per_m2": 18.6, "asymmetry": 0.08, "Vzz_axis": "at right angles to c", "isotope": "79Br", "quadrupole_coupling_size_MHz": 139, "highest_NQR_line_MHz": 69.6}}}, "ground_state": {"method": "r²SCAN+rVV10", "program": "dft", "energy_above_hull_meV_per_atom": 21, "magnetic_order": "none"}, "notes_on_the_results": {"notes": ["Among the atoms of Br, Vzz lies along 2 different directions.", "By Löwdin's projections, Br's p orbital along the axis of Vzz holds 1.67 electrons, and the two across it 1.88 each on average. These counts move charge from anions to cations, so they compare only between sites with like neighbours, and to about 0.03 electron. In our tests such counts followed large changes of a gradient, but not always those of about 10%."]}, "run_times": {"this_property": ["r²SCAN+rVV10 single point with electric field gradients (10 atoms, 96 k-points): 34 s on 4 vCPUs (Intel Xeon).", "r²SCAN+rVV10 single point (10 atoms, 96 k-points): 40 s on 4 vCPUs (Intel Xeon).", "Together these used 4.9 vCPU-minutes."]}}